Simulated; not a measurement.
{"material": "amorphous Sn₅₈Ga₂₂Al₂₀ oxide", "nominal_atomic_percent": {"Al": 7.17, "Ga": 7.89, "O": 64.16, "Sn": 20.79}, "how_its_cells_were_made": "The learned potential PET-MAD-S 1.6 cooled 6 melts of about 101 atoms (starting temperature 3200 to 3700 K) at 71 to 81 K/ps, with its pressure corrected to DFT's, to 45% of their starting temperature, and then to 300 K in a few ps. VASP, in r²SCAN+rVV10 without spin, then relaxed each glass's atoms and volume at 0 K. Springs kept the hot anions from pairing. So fast a quench leaves more disorder than a real glass has, and the composition may really crystallise or unmix.", "cell": "Number 4 of 6. One cell's values scatter about the glass's.", "atoms_in_the_cell": {"Al": 7, "Ga": 7, "O": 63, "Sn": 21}, "structure": {"method": "A learned potential's quench, last relaxed in r²SCAN+rVV10 by our DFT code.", "cubic_cell_side_angstrom": 10.589, "positions_angstrom": {"Al": [[8.3, 8.67, 5.23], [6.71, 6.83, 4.25], [7.75, 6.05, 1.43], [3.27, 2.42, 7.79], [2.95, 7.85, 9.19], [6.55, 2.0, 3.22], [7.89, 10.58, 7.05]], "Ga": [[4.51, 1.1, 5.77], [2.31, 5.88, 6.76], [10.14, 0.38, 1.7], [4.73, 7.36, 1.07], [2.86, 9.21, 6.39], [0.31, 5.81, 9.1], [8.43, 3.72, 5.03]], "O": [[6.74, 8.61, 4.32], [10.05, 8.62, 4.66], [3.88, 8.65, 7.81], [4.45, 10.29, 10.42], [3.76, 5.86, 2.29], [3.96, 9.96, 5.17], [8.08, 8.79, 7.01], [6.07, 8.49, 1.53], [7.03, 1.04, 9.98], [1.03, 1.38, 8.92], [1.41, 6.69, 3.18], [9.34, 0.66, 7.83], [1.69, 1.39, 0.93], [6.64, 6.22, 8.18], [8.08, 7.17, 0.07], [8.79, 3.16, 9.02], [9.25, 6.93, 2.32], [0.67, 4.02, 9.23], [0.44, 6.75, 0.11], [5.19, 6.32, 4.99], [3.45, 3.15, 1.77], [3.46, 0.03, 2.43], [0.87, 4.34, 1.24], [9.31, 3.8, 6.66], [8.3, 6.82, 5.08], [3.65, 2.84, 9.4], [8.48, 4.47, 1.0], [4.04, 5.28, 7.42], [3.07, 4.85, 4.97], [8.52, 10.54, 5.34], [2.99, 5.14, 10.41], [6.73, 5.8, 2.85], [9.68, 8.78, 9.32], [2.89, 1.97, 4.76], [5.77, 0.98, 4.47], [1.77, 6.74, 8.34], [6.19, 0.38, 7.13], [6.37, 2.87, 1.6], [9.26, 6.11, 8.31], [3.52, 0.67, 7.48], [6.4, 0.4, 2.29], [9.51, 4.73, 3.87], [8.69, 9.82, 1.29], [4.63, 2.75, 6.67], [5.78, 5.58, 0.62], [2.85, 7.92, 0.71], [4.53, 7.2, 9.73], [0.62, 9.55, 1.11], [6.98, 4.33, 6.06], [0.92, 3.05, 3.35], [1.9, 3.38, 7.14], [0.53, 0.47, 3.3], [1.07, 9.82, 6.64], [6.36, 3.85, 9.18], [0.72, 5.44, 5.71], [6.64, 9.16, 9.28], [5.46, 3.5, 3.9], [0.2, 1.91, 5.86], [8.23, 2.53, 3.67], [9.41, 1.98, 1.14], [1.98, 9.38, 9.4], [2.52, 7.49, 5.74], [4.19, 8.16, 3.06]], "Sn": [[2.44, 1.72, 2.85], [5.12, 4.35, 2.12], [7.59, 2.81, 10.58], [10.44, 2.61, 7.89], [9.74, 8.17, 0.76], [10.2, 6.61, 4.22], [7.93, 7.7, 8.69], [10.51, 0.05, 5.13], [2.14, 3.25, 10.58], [6.74, 10.08, 0.56], [7.86, 4.61, 7.91], [3.34, 6.76, 4.1], [9.83, 3.58, 2.26], [2.6, 10.02, 0.69], [1.92, 6.09, 1.29], [5.25, 9.79, 3.49], [5.01, 10.19, 8.5], [1.46, 3.47, 5.21], [0.33, 10.14, 8.54], [4.98, 4.42, 5.69], [4.92, 5.29, 9.28]]}}, "density": {"method": "The volume that VASP's r²SCAN+rVV10 gave after the learned potential's quench.", "known_error": "It was 4% from the measured density (root mean square) in 45 oxide glasses and dense films.", "g_per_cm3": 5.84}, "thermal_conductivity": {"method": "Calculated by the harmonic theory of Allen and Feldman, in r²SCAN+rVV10 without spin, by our plane-wave PAW DFT code. That relaxed the cell's atoms again at its volume, to 0.003 eV/Å, and found its force constants by perturbation theory, at 500 eV and Γ. They were interpolated to 4×4×4 wavevectors, with the long-ranged forces of the Born charges. A mode's diffusivity sums its couplings to the others by the heat flux, and we gave that sum's delta function a Gaussian's standard deviation of 1.2 meV, which is four spacings of the lower half of the modes. The modes have Bose–Einstein statistics, and the structure is frozen at every temperature. Anharmonicity, the long free paths of sound waves, any electrons' heat and a film's interfaces are left out.", "known_error": "It usually reads low, and it failed its check on films. For about 55 bulk oxide glasses at room temperature, it gave a median 0.8 of the measured value, and 0.65 to 1.1 for eight in ten. About a quarter of those were measured as diffusivities, which we multiplied by our own heat capacities. For 19 oxide and nitride films the median was 0.8 too, but that range was 0.5 to 1.6, and it predicted the changes between one laboratory's films no better than assuming none. In–Zn and In–Ga–Zn oxides read 0.45 to 0.75, and no oxide of Hf or Zr could be checked. Other temperatures are nearly unchecked, and the cold values can be much lower still, as Si₃N₄'s was at 100 K.", "at_300_k_w_per_m_k": 0.868, "along_x_y_and_z_at_300_k_w_per_m_k": [0.803, 0.911, 0.89], "by_temperature_w_per_m_k": {"100 K": 0.444, "150 K": 0.609, "200 K": 0.725, "250 K": 0.808, "300 K": 0.868, "400 K": 0.944, "500 K": 0.986, "600 K": 1.01}}, "dielectric_response": {"method": "Perturbation theory in r²SCAN+rVV10 by our DFT code, on a shifted 2×2×2 mesh, with the ions' part from the harmonic modes at Γ. One soft mode can dominate that part in a cell.", "known_error": "These weren't themselves checked against measurements. In 356 oxide cells both constants were a median 2% above those of a method in VASP, whose static constant erred by about 25% against measured oxides. That one was 1.6 to 1.8 times too high for five of nine films with much La or Zr, and only 0.4 to 0.6 of the four highest measured constants, those of Nb₂O₅, SrTa₂O₆, LaLuO₃ and a bismuth borate.", "electronic_dielectric_constant": 3.85, "static_dielectric_constant": 14.9, "mean_born_charges_e": {"Al": 2.91, "Ga": 3.05, "O": -2.03, "Sn": 4.1}}, "run_times": ["r²SCAN+rVV10 relaxation, perturbation theory with a field and Allen–Feldman sums in our DFT code (98 atoms): 477 s on 16 vCPUs (AMD EPYC)."]}